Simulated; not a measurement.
{"formula": "RbSrNbO4", "space_group": "P2_1/m", "property": "spin–orbit splittings at the band edges", "method": {"name": "r²SCAN with spin–orbit coupling", "program": "dft", "known_error": "In our tests on 11 semiconductors with no atom heavier than tellurium, r²SCAN's split-off energies were typically 5% under the measured ones (in Carrier and Wei, arXiv:cond-mat/0403409), while its gaps are usually too narrow, and its spin splittings have had only one test against measurement (Sakano et al., arXiv:1205.3005)."}, "notes": ["The bands, and so the gap, were made self-consistent with spin–orbit coupling, with no atom moved.", "The crystal has an inversion, which with time reversal keeps every level twofold, so no band's spins are split.", "Coordinates of k are in the reciprocal axes of the conventional cell.", "The remaining notes are on the crystal's structure and ground state.", "In a wide-gap oxide of Ti, V, Nb, Ta, Mo or W, the gap in r²SCAN is typically 0 to 15% below the measured edge of absorption, by our tests."], "values": {"r²SCAN_gap_without_the_coupling_eV": 4.73, "r²SCAN_gap_with_the_coupling_eV": 4.73, "valence_top_at": "near k = (0.42, 0, −0.08)", "conduction_bottom_at": "Γ", "valence_spin_splitting_meV": 0, "valence_spin_splitting_coefficient_α_eV_Å": 0, "conduction_spin_splitting_meV": 0, "conduction_spin_splitting_coefficient_α_eV_Å": 0}, "structure": {"cell": {"a": 6.396, "b": 6.307, "c": 7.616, "beta": 105.61}, "sites": [["Rb", "2e", 0.2042, 0.25, 0.4265], ["Sr", "2e", 0.3038, 0.25, 0.9465], ["Nb", "2e", 0.7713, 0.25, 0.8371], ["O", "2e", 0.9622, 0.25, 0.064], ["O", "2e", 0.9514, 0.25, 0.6834], ["O", "4f", 0.4206, 0.5229, 0.1837]], "relaxed_in": "r²SCAN", "starting_structure": "a calculated one from the Alexandria database"}, "ground_state": {"method": "r²SCAN", "program": "dft", "energy_above_hull_meV_per_atom": 88, "magnetic_order": "none"}, "notes_on_the_results": {"notes": ["Without the coupling, neither edge is a threefold level that lies clear of the other bands, so no split-off energy is given."]}, "run_times": {"this_property": ["r²SCAN+SOC single point with band energies (14 atoms, 36 k-points, with a search for the band edges over many further k-points): 16 s on 16 vCPUs (Intel Xeon)."]}}